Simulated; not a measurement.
{"molecule": "Hf(GeH3)(NMe2)3", "what": "The cross section and rate for the ionisation of tris(dimethylamido)(germyl)hafnium by electrons, with its polarisability, in the gas", "formula": "C6H21GeHfN3", "ligands": {"GeH3": "germyl", "NMe2": "dimethylamido"}, "about": "Each species is calculated as one molecule in vacuum, in its lowest form found. Molecules are chosen to fill series, and some have never been made.", "series": ["The ions of M(GeH3)(NMe2)3, in the gas", "The ions of Hf(NMe2)3X, in the gas"], "method": {"structure": "The lowest form found of the neutral, a singlet, from starts that the learned potential OrbMol-v2 proposed. It was relaxed in ωB97X-D3(BJ), in PySCF.", "cross_section": "The binary-encounter-Bethe (BEB) model of Kim and Rudd (Phys. Rev. A 50, 3954), a formula with no fitted constant, on the binding and kinetic energies of Hartree–Fock orbitals from PySCF 2.15.1. Those are in def2-TZVP. The level with the largest share (94%) of the orbital that ωB97X-D3(BJ)'s ion lacks is moved to ωB97M-V's vertical ionisation energy, as is any that lies above that, and the others keep Hartree–Fock's energies, which are often too deep. The rates depend strongly on those levels, so they're rougher than the peak. It's the total over all the ions that a collision gives, but leaves out excitation followed by autoionisation. Orbitals of like energies are listed together. Atoms beyond Ne have that basis uncontracted, and SBKJC core potentials, after Huo and Kim (Chem. Phys. Lett. 319, 576). Ionisation from those cores is left out.", "on_G₀W₀'s_levels": "The same sum, on ωB97X-D3(BJ)'s orbitals in that basis, with their binding energies from PySCF's G₀W₀ (density-fitted, by analytic continuation), and with no level moved. Each estimates a band of the photoelectron spectrum, without spin–orbit coupling, though beyond about 20 eV a real band often breaks up into satellites. Levels that DFT puts deeper than 40 eV only keep DFT's energies, and are marked so. A level's make-up is Löwdin's, in the free atoms' orbitals.", "dipole_and_polarisability": "ωB97M-V without its VV10 term, in PySCF, with all electrons in x2c-TZVPPall and diffuse functions. The polarisability is the electronic part alone, from the dipole in small static fields."}, "checks_against_measurements": ["On 1 measured peak cross section of a transition metal's compound, BEB on Hartree–Fock's levels is off by 0.30 Å² (2.0%), but that is too few to judge. BEB on G₀W₀'s levels is off by 9.7%.", "The rates, and the cross sections away from the peak, aren't checked.", "On 23 measured first photoelectron bands of transition metals' compounds (mostly closed shells), G₀W₀ is off by a mean of 0.25 eV (2.6%) and at most 0.7 eV, which passes the limit of 5% that was set beforehand. Their deeper levels aren't checked.", "On 16 measured polarisabilities (of hydrides, halides, three metallocenes and OsO4), ωB97M-V is off by a mean of 0.31 Å³ (3.6%), which passes the limit of 6% that was set beforehand, as do its trends. It had no case like this one, so this counts as unchecked."], "vertical_ionisation_energy_eV": {"ωB97M-V": 8.24, "PBE0-D3(BJ)": 7.71, "r²SCAN-D4": 7.37, "B2GP-PLYP-D3(BJ)": 8.22}, "Hartree–Fock_orbitals_[binding_eV,kinetic_eV,electrons]": [[9.0, 16.3, 2], [9.6, 38.8, 6, "moved to the ionisation energy"], [11.5, 13.7, 4], [12.6, 41.1, 6], [14.1, 33.4, 6], [14.9, 27.5, 6], [16.5, 33.5, 6], [17.0, 27.6, 10], [17.7, 27.2, 2], [18.8, 9.3, 2], [22.6, 39.9, 6], [26.1, 36.7, 6], [32.1, 47.2, 6], [44.5, 42.8, 6], [81.0, 33.1, 2], [306.3, 436.0, 12], [422.7, 601.9, 6]], "BEB_cross_section_Å²": {"10 eV": 1.25, "12 eV": 2.97, "15 eV": 6.37, "20 eV": 13.3, "30 eV": 23.4, "50 eV": 31.3, "70 eV": 32.7, "100 eV": 31.6, "200 eV": 24.7, "500 eV": 14.4, "1000 eV": 8.69}, "its_peak": {"eV": 71, "Å²": 32.7}, "BEB_rate_coefficient_for_Maxwellian_electrons_m³_per_s": {"kT = 2 eV": {"value": 1.6e-15, "with_the_methods'_highest_and_lowest_ionisation_energies": [1.6e-15, 2.4e-15]}, "kT = 3 eV": {"value": 9.7e-15, "with_the_methods'_highest_and_lowest_ionisation_energies": [9.7e-15, 1.3e-14]}, "kT = 5 eV": {"value": 5.3e-14, "with_the_methods'_highest_and_lowest_ionisation_energies": [5.3e-14, 6.2e-14]}, "kT = 10 eV": {"value": 2.4e-13, "with_the_methods'_highest_and_lowest_ionisation_energies": [2.4e-13, 2.7e-13]}}, "on_G₀W₀'s_levels": {"G₀W₀_levels_[binding_eV,kinetic_eV,electrons,make-up]": [[8.3, 20.9, 2, "50% Ge 4p"], [8.6, 35.5, 2, "52% N 2p"], [8.7, 39.7, 4, "62% N 2p"], [10.9, 14.1, 4, "56% H 1s, 40% Ge 4p"], [11.4, 42.4, 6, "43% N 2p, 21% C 2p"], [13.2, 33.7, 6, "52% C 2p, 34% H 1s"], [14.0, 28.1, 6, "59% C 2p, 37% H 1s"], [15.2, 33.9, 6, "49% C 2p, 27% N 2p"], [15.5, 26.6, 2, "52% C 2p, 25% H 1s"], [15.6, 28.8, 8, "50% C 2p, 24% H 1s"], [16.2, 27.3, 2, "45% C 2p, 22% H 1s"], [16.8, 9.2, 2, "53% Ge 4s, 38% H 1s"], [20.0, 40.9, 6, "32% H 1s, 22% C 2s"], [23.0, 37.9, 6, "47% C 2s, 31% H 1s"], [27.2, 47.8, 6, "41% N 2s, 27% C 2s"], [40.2, 42.8, 6, "96% Hf 5p", "DFT's"], [72.4, 33.5, 2, "96% Hf 5s", "DFT's"], [280.3, 435.5, 12, "99% C 1s", "DFT's"], [391.7, 601.4, 6, "100% N 1s", "DFT's"]], "BEB_cross_section_Å²": {"10 eV": 1.15, "12 eV": 3.19, "15 eV": 7.28, "20 eV": 15.5, "30 eV": 26.7, "50 eV": 35.0, "70 eV": 36.3, "100 eV": 34.8, "200 eV": 27.1, "500 eV": 15.6, "1000 eV": 9.42}, "its_peak": {"eV": 68, "Å²": 36.3}, "BEB_rate_coefficient_for_Maxwellian_electrons_m³_per_s": {"kT = 2 eV": 1.6e-15, "kT = 3 eV": 1.1e-14, "kT = 5 eV": 6e-14, "kT = 10 eV": 2.8e-13}, "agreement": "Its first level, at 8.33 eV, is 1% above ωB97M-V's vertical ionisation energy without its spin–orbit shift. Its peak is 11% above that on Hartree–Fock's levels, and its rate at kT = 3 eV is 11% above theirs."}, "in_ωB97M-V": {"dipole_moment_D": 4.1, "mean_polarisability_Å³": 27.7}, "atoms_in_ωB97X-D3(BJ)_Å": "Hf 0.000 0.000 0.000; Ge 1.216 -2.214 -1.076; H 0.274 -3.151 -1.880; H 2.365 -1.909 -2.075; H 1.877 -3.164 -0.040; C 2.061 1.958 1.520; N 1.288 0.746 1.368; C 1.474 -0.204 2.453; H 3.147 1.749 1.562; H 1.792 2.501 2.446; H 1.879 2.636 0.672; H 1.152 0.205 3.430; H 0.881 -1.123 2.272; H 2.528 -0.528 2.546; C -2.263 -0.744 2.171; N -1.722 -0.654 0.834; C -2.614 -1.169 -0.193; H -1.547 -0.339 2.902; H -2.483 -1.792 2.453; H -3.204 -0.170 2.271; H -2.139 -1.098 -1.192; H -3.566 -0.606 -0.244; H -2.852 -2.238 -0.038; C 0.951 1.716 -2.094; N -0.317 1.273 -1.539; C -1.470 1.826 -2.212; H 1.061 1.433 -3.157; H 1.085 2.812 -2.012; H 1.798 1.242 -1.557; H -1.491 1.548 -3.284; H -2.398 1.456 -1.748; H -1.485 2.931 -2.156", "run_times": ["ωB97X-D3(BJ) relaxations of a neutral species, with its vibrations, and its single points in four functionals and with spin–orbit coupling, and its ions at that structure, its Hartree–Fock orbitals and its dipole in small fields, in PySCF (32 atoms): 3,475 s on 16 vCPUs (Intel Xeon).", "ωB97X-D3(BJ) single points of a neutral and its cation, with the neutral's Hartree–Fock orbitals and G0W0 levels, in PySCF (32 atoms): 1,331 s on 16 vCPUs (AMD EPYC)."]}